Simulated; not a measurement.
{"formula": "Ag4HfSe4", "space_group": "I-42m", "property": "relaxed structure and formation energy", "method": {"name": "r²SCAN+rVV10", "program": "dft", "known_error": "On compounds with a large volume per atom in our tests, it missed measured formation enthalpies by 0.06 eV per atom and volumes by 1.7% on average. Its competing phases and elements may have used any of our builds. Put on one zero, their energies agreed within 0.13 meV per atom in nine of ten, but about one magnetic run in fifty ended in another state."}, "notes": ["A learned potential took the relaxation's first steps, and DFT finished it. No distortion of lower symmetry was looked for, except any that an order of spins or orbitals brings, so the crystal may be unstable against one.", "The values with spin–orbit coupling rest on a further run, with no atom moved. All the others leave it out.", "The hull is built from a list of measured and predicted phases of these elements, in the same method. Most of those were relaxed by a learned potential and then loosely by DFT, which in a few left the potential's cell as it was.", "In our tests the cohesive energies of 22 transition metals missed by 0.4 eV per atom on average, and a compound carries its elements' errors in proportion.", "A label such as Ag1 counts that element's sites, in the structure's order.", "The formation energy is relative to fcc Ag, hcp Hf and trigonal Se.", "Our list of phases has no other structure of this formula, so none was compared.", "r²SCAN+rVV10 puts Cu's and Ag's filled d levels too high, so such a compound's gap is typically 0.6 to 1.1 eV too narrow, and can close."], "structure": {"cell": {"a": 6.243, "c": 11.747}, "sites": [["Ag", "4c", 0, 0.5, 0], ["Ag", "4e", 0, 0, 0.2668], ["Hf", "2a", 0, 0, 0], ["Se", "8i", 0.2349, 0.2349, 0.125]], "relaxed_in": "r²SCAN+rVV10", "before_relaxation": {"source": "a calculated one from the Alexandria database", "space_group": "I-42m", "cell": {"a": 6.295, "c": 12.14}, "sites": [["Ag", "4c", 0, 0.5, 0], ["Ag", "4e", 0, 0, 0.259], ["Hf", "2a", 0, 0, 0], ["Se", "8i", 0.2358, 0.2358, 0.1226]]}}, "values": {"formation_energy_eV_per_atom": -0.503, "energy_above_hull_meV_per_atom": 95, "cohesive_energy_eV_per_atom": 3.86, "band_gap_eV": 1.23, "gap_is_direct": false, "least_direct_gap_eV": 1.64, "density_g_per_cm3": 6.72, "volume_Å3_per_atom": 25.43, "magnetic_order": "none", "formation_energy_with_spin_orbit_eV_per_atom": -0.499, "band_gap_with_spin_orbit_eV": 1.2, "least_direct_gap_with_spin_orbit_eV": 1.63, "dimensions_of_bonding": 3, "is_polar": false, "nearest_neighbours_Å": {"Hf–Se": 2.54, "Ag–Se": 2.65}, "neighbours": {"Ag1": "4 Se at 2.65 Å and 2 Hf at 3.12 Å [AgSe₄ tetrahedron, angles 103 to 113°]", "Ag2": "4 Se at 2.66 Å and 1 Hf at 3.13 Å [AgSe₄ tetrahedron, angles 102 to 123°]", "Hf": "4 Se at 2.54 Å and 6 Ag (4 at 3.12 and 2 at 3.13 Å) [HfSe₄ tetrahedron]", "Se": "1 Hf at 2.54 Å and 4 Ag (2 at 2.65 and 2 at 2.66 Å)"}, "lowest_mixture_of_other_formulas": [{"formula": "Ag2Se", "space_group": "P2_12_12_1", "share_of_atoms": 0.667, "formation_energy_eV_per_atom": -0.125, "structure_is_from": "the Materials Project"}, {"formula": "HfSe2", "space_group": "P-3m1", "share_of_atoms": 0.333, "formation_energy_eV_per_atom": -1.545, "structure_is_from": "the Materials Project"}], "energy_above_that_mixture_meV_per_atom": 95}, "notes_on_the_results": {"notes": ["Through its 4 Se, Ag1 shares edges with 2 Hf, and corners with 12 Ag (Ag–Se–Ag 103 to 113°). Through its 4 Se, Ag2 shares an edge with 1 Hf, and corners with 12 Ag (Ag–Se–Ag 103 to 113°) and 2 Hf. Through its 4 Se, Hf shares edges with 6 Ag, and corners with 4 Ag.", "No moments survive from a start with parallel spins.", "The band gap is indirect, from a point near k = (0.48, 0.48, 0) to Γ. The least direct gap lies at Γ. Here k is in the reciprocal axes of the conventional cell."]}, "run_times": {"relaxation_and_ground_state": ["The learned potential PET-MAD, first guess at the structure, which DFT may not use (9 atoms): 11 s on 4 vCPUs (Intel Xeon).", "r²SCAN+rVV10 single point, 3 runs (9 atoms): from 11 s (32 k-points) to 21 s (200 k-points) on 4 vCPUs (AMD EPYC), summing to 49 s.", "r²SCAN+rVV10 relaxation (9 atoms, 36 k-points, 5 steps): 18 s on 4 vCPUs (AMD EPYC).", "r²SCAN+rVV10 single point with band energies, 2 runs (9 atoms, 36 k-points): 13 s (bands at 13 k-points) and 21 s (bands at 50 k-points) on 4 vCPUs (AMD EPYC).", "r²SCAN+rVV10+SOC single point with band energies (9 atoms, 32 k-points, bands at 11 k-points): 14 s on 16 vCPUs (AMD EPYC).", "Together these used 11 vCPU-minutes."]}}